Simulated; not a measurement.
{"formula": "Y2Ni3P4", "space_group": "P-4m2", "property": "electric field gradients and quadrupole couplings", "method": {"name": "r²SCAN", "program": "our DFT code", "known_error": "In our tests on 74 crystals, 83 quadrupole couplings of various elements lay typically 10% from the measured ones, and within 25% four times in five, though small ones can be far off."}, "notes": ["The gradients are for atoms at rest. Vzz is the tensor's principal value of largest size. A coupling is the size of eQVzz/h, for the isotope's tabulated quadrupole moment Q (Stone, IAEA, INDC(NDS)-0833, 2021). A site's number counts its element's sites in the structure's order."], "caution": "Some of these results are doubtful; see the notes after them.", "structure": {"cell": {"a": 3.85, "c": 9.174}, "sites": [["Y", "2g", 0, 0.5, 0.2618], ["Ni", "1a", 0, 0, 0], ["Ni", "1b", 0.5, 0.5, 0], ["Ni", "1c", 0.5, 0.5, 0.5], ["P", "2g", 0, 0.5, 0.623], ["P", "2g", 0, 0.5, 0.8727]], "relaxed_in": "r²SCAN", "starting_structure": "a guess, made by putting other elements into another crystal's structure, and relaxing or resizing it with learned potentials"}, "values": {"sites": {"Y": {"Vzz_1e21_V_per_m2": 1.29, "asymmetry": 0.16}, "Ni1": {"Vzz_1e21_V_per_m2": 1.17, "asymmetry": 0.0, "Vzz_axis": "along c", "isotope": "61Ni", "quadrupole_coupling_size_MHz": 4.58, "highest_NQR_line_MHz": 2.29}, "Ni2": {"Vzz_1e21_V_per_m2": 0.78, "asymmetry": 0.0, "Vzz_axis": "along c", "isotope": "61Ni", "quadrupole_coupling_size_MHz": 3.05, "highest_NQR_line_MHz": 1.53}, "Ni3": {"Vzz_1e21_V_per_m2": 1.2, "asymmetry": 0.0, "Vzz_axis": "along c", "isotope": "61Ni", "quadrupole_coupling_size_MHz": 4.72, "highest_NQR_line_MHz": 2.36}, "P1": {"Vzz_1e21_V_per_m2": 7.43, "asymmetry": 0.0}, "P2": {"Vzz_1e21_V_per_m2": 5.63, "asymmetry": 0.26}}}, "ground_state": {"method": "r²SCAN", "program": "our DFT code", "energy_above_hull_meV_per_atom": 2, "magnetic_order": "none"}, "notes_on_the_results": {"notes": ["At Ni2, a coarser mesh of k-points changes the gradient by 6%.", "By Löwdin's projections, Ni1's d orbitals hold 8.93 electrons, and dxy + dx²−y² − (dxz + dyz)/2 − dz² is +0.06, with z along the axis of Vzz; Ni2's d orbitals hold 8.93 electrons, and dxy + dx²−y² − (dxz + dyz)/2 − dz² is +0.04, with z along the axis of Vzz; Ni3's d orbitals hold 8.91 electrons, and dxy + dx²−y² − (dxz + dyz)/2 − dz² is +0.05, with z along the axis of Vzz. These counts move charge from anions to cations, so they compare only between sites with like neighbours, and to about 0.03 electron. A positive imbalance makes Vzz more positive, but uneven p orbitals, which aren't counted, often outweigh it.", "The gradient at Ni1, Ni2 and Ni3 is less sure than the known error says. In our repeats of gradients over 0.3 × 10²¹ V/m² that passed our other checks, our DFT code's and VASP's sizes differed by over a quarter at 17 of 48 sites of Ni and 12 of 44 of Ir, against 4% of all others.", "At Y, P1 and P2, a coarser mesh of k-points may change the gradient by up to a quarter, or by 0.04 × 10²¹ V/m² where it is small."]}, "run_times": {"this_property": ["Our DFT code, r²SCAN single point with electric field gradients (9 atoms, 2,904 k-points): 29 s on 16 vCPUs (AMD EPYC).", "Our DFT code, r²SCAN single point with electric field gradients (9 atoms, 1,352 k-points): 45 s on 4 vCPUs (AMD EPYC).", "Our DFT code, r²SCAN single point (9 atoms, 648 k-points): 41 s on 4 vCPUs (AMD EPYC).", "Together these used 13 vCPU-minutes."]}}